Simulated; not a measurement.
{"formula": "CsCeReN4", "space_group": "P2_1/m", "property": "relaxed structure and formation energy", "method": {"name": "r²SCAN", "program": "dft", "known_error": "On compounds other than oxides and halides in our tests, it missed measured formation enthalpies by 0.06 eV per atom and volumes by 1.6% on average. Its competing phases and elements may have used any of our builds. Put on one zero, their energies agreed within 0.13 meV per atom in nine of ten, but about one magnetic run in fifty ended in another state."}, "notes": ["A learned potential took the relaxation's first steps, and DFT finished it. No distortion of lower symmetry was looked for, except any that an order of spins or orbitals brings, so the crystal may be unstable against one.", "The values with spin–orbit coupling rest on a further run, with no atom moved. All the others leave it out.", "The hull is built from a list of measured and predicted phases of these elements, in the same method. Most of those were relaxed by a learned potential and then loosely by DFT, which in a few left the potential's cell as it was.", "In our tests the cohesive energies of 22 transition metals missed by 0.4 eV per atom on average, and a compound carries its elements' errors in proportion.", "A label such as N1 counts that element's sites, in the structure's order.", "The formation energy is relative to bcc Cs, fcc Ce, hcp Re and N₂ molecules.", "Our list of phases has no other structure of this formula, so none was compared.", "The gap in r²SCAN is typically 20 to 30% too narrow, by our tests."], "structure": {"cell": {"a": 6.131, "b": 6.002, "c": 8.275, "beta": 106.57}, "sites": [["Cs", "2e", 0.2192, 0.25, 0.4338], ["Ce", "2e", 0.2855, 0.25, 0.9497], ["Re", "2e", 0.755, 0.25, 0.8582], ["N", "2e", 0.9406, 0.25, 0.7241], ["N", "2e", 0.958, 0.25, 0.0593], ["N", "4f", 0.4394, 0.5146, 0.1567]], "relaxed_in": "r²SCAN", "before_relaxation": {"source": "a calculated one from the Alexandria database", "space_group": "P2_1/m", "cell": {"a": 6.178, "b": 6.099, "c": 8.338, "beta": 105.98}, "sites": [["Cs", "2e", 0.2152, 0.25, 0.429], ["Ce", "2e", 0.2897, 0.25, 0.9503], ["Re", "2e", 0.7608, 0.25, 0.8603], ["N", "2e", 0.948, 0.25, 0.7252], ["N", "2e", 0.9648, 0.25, 0.0605], ["N", "4f", 0.4348, 0.5162, 0.1531]]}}, "values": {"formation_energy_eV_per_atom": -0.792, "energy_above_hull_meV_per_atom": 59, "cohesive_energy_eV_per_atom": 5.27, "band_gap_eV": 1.43, "gap_is_direct": false, "least_direct_gap_eV": 1.44, "density_g_per_cm3": 5.86, "volume_Å3_per_atom": 20.85, "magnetic_order": "none", "formation_energy_with_spin_orbit_eV_per_atom": -0.784, "band_gap_with_spin_orbit_eV": 1.35, "least_direct_gap_with_spin_orbit_eV": 1.37, "dimensions_of_bonding": 3, "is_polar": false, "nearest_neighbours_Å": {"Re–N": 1.77, "Ce–N": 2.33, "Cs–N": 3.06}, "neighbours": {"Cs": "8 N at 3.06 to 3.72 Å [1 more N at 4.39 Å]", "Ce": "6 N at 2.33 to 2.54 Å, 4 Re (1 at 3.12, 1 at 3.18 and 2 at 3.44 Å) and 2 Ce at 3.92 Å [distorted CeN₆ trigonal prism; 2 more N at 3.34 Å]", "Re": "4 N (1 at 1.77, 1 at 1.80 and 2 at 1.83 Å) and 4 Ce (1 at 3.12, 1 at 3.18 and 2 at 3.44 Å) [ReN₄ tetrahedron, angles 100 to 118°]", "N1": "1 Re at 1.80 Å, 1 Ce at 2.39 Å and 3 Cs (2 at 3.31 and 1 at 3.32 Å)", "N2": "1 Re at 1.77 Å, 1 Ce at 2.43 Å and 1 Cs at 3.06 Å", "N3": "1 Re at 1.83 Å, 2 Ce at 2.33 and 2.54 Å and 2 Cs at 3.37 and 3.72 Å"}, "shortest_distances_of_other_pairs_Å": {"Cs–Re": 3.88}, "lowest_mixture_of_other_formulas": [{"formula": "Cs2ReN3", "space_group": "Cmce", "share_of_atoms": 0.429, "formation_energy_eV_per_atom": -0.484, "structure_is_by_analogy": true}, {"formula": "Ce3ReN6", "space_group": "Cmc2_1", "share_of_atoms": 0.357, "formation_energy_eV_per_atom": -1.327, "structure_is_from": "Alexandria"}, {"formula": "CeReN3", "space_group": "Pnma", "share_of_atoms": 0.179, "formation_energy_eV_per_atom": -0.945, "structure_is_by_analogy": true}, {"formula": "N2", "space_group": "Pa-3", "share_of_atoms": 0.036, "formation_energy_eV_per_atom": -0.016, "structure_is_from": "the Materials Project"}], "energy_above_that_mixture_meV_per_atom": 59}, "notes_on_the_results": {"notes": ["Through its 6 N, Ce shares edges with 2 Ce and 2 Re, and corners with 2 Re. Through its 4 N, Re shares edges with 2 Ce, and corners with 2 Ce. That count leaves out Cs.", "No moments survive from a start with parallel spins.", "The band gap is indirect, from a point near k = (0.21, 0, 0.24) to the zone-boundary point k = (0.5, 0, 0). The least direct gap lies at a point near k = (0.23, 0, 0.25). Here k is in the reciprocal axes of the conventional cell."]}, "run_times": {"relaxation_and_ground_state": ["The learned potential PET-MAD, first guess at the structure, which DFT may not use (14 atoms): 25 s on 4 vCPUs (AMD EPYC).", "r²SCAN single point, 2 runs (14 atoms): 17 s (24 k-points) and 35 s (36 k-points, spin-polarised) on 4 vCPUs (Intel Xeon).", "r²SCAN single point (14 atoms, 150 k-points): 11 s on 16 vCPUs (Intel Xeon).", "r²SCAN relaxation (14 atoms, 36 k-points, 7 steps): 11 s on 16 vCPUs (Intel Xeon).", "r²SCAN single point with band energies (14 atoms, 36 k-points, bands at 101 k-points): 11 s on 16 vCPUs (Intel Xeon).", "r²SCAN single point with band energies, 2 runs (14 atoms, 36 k-points): 26 s (bands at 20 k-points) and 29 s (bands at 31 k-points) on 4 vCPUs (Intel Xeon).", "r²SCAN+SOC single point with band energies (14 atoms, 24 k-points, bands at 16 k-points): 13 s on 16 vCPUs (Intel Xeon).", "Together these used 21 vCPU-minutes."]}}